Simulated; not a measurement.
{"material": "amorphous Al₀.₆B₀.₄O₀.₃₃N₀.₇₈ on Si", "family": "amorphous insulators on silicon, germanium and other cubic channels", "design": {"channel": "Si", "host": "Al", "guest": "B", "share": 0.4, "nitrogen": 0.7}, "what": "one periodic stack of amorphous Al₀.₆B₀.₄O₀.₃₃N₀.₇₈ and Si(001), with two interfaces", "formula": "Al45B30N67O28Si88", "method": "A stack is periodic, with two abrupt interfaces on Si(001), and has no native oxide, interlayer, hydrogen or fixed charge. The insulator has just enough extra anions to take the electrons of the faces' cut bonds. The insulator was melted and quenched between the faces by the learned potential PET-MAD, with every mass set to 25 u, under restraints that keep the channel whole, its back bonds free of anions, the anions apart and the film unpolarised. Then r²SCAN relaxed it for up to about eight steps at one k-point, with the channel's inner planes held, and lined up the two sides by the potentials at their atoms. The insulator's edges are medians over 6 cells of the glass alone, which PET-MAD quenched and r²SCAN relaxed. They are from PBE0 with 1/ε∞ of exact exchange, in one snapshot of PET-MAD's zero-point and 300 K vibrations. The channel's edges are HSE06's at r²SCAN's lattice, with the valence edge raised as spin–orbit coupling raises r²SCAN's. The code is our DFT code, but for the channel's lattice and spin–orbit shift and the glass's ε∞, which are VASP's.", "check_against_measurements": {"summary": "This method failed its check, against internal photoemission from one group on 12 channels and photoemission from seven groups on silicon. Between channels, a change in the insulator's conduction edge over the channel's valence edge was 0.68 eV off (root mean square), where 0.5 was allowed and predicting no change gives 0.70. A change of insulator was 0.69 eV off for electrons, against 0.64, and 0.87 for holes, against 0.92. Without silica, both were about twice as far off as predicting no change. Against internal photoemission, the conduction edges of insulators other than silica lay 0.5 eV too low on silicon, on average, and 0.5 eV too high on germanium. Barriers for holes were 0.7 eV too high on average, and Al₂O₃'s and HfO₂'s on silicon 0.9 to 2.3 eV too high. Nine of the alloy channels weren't compared, SiGe among them. The channel's gap, which the barrier for electrons subtracts, is unchecked, as are the density, the permittivity and the bonds.", "properties": {}}, "caveats": ["The potential feels no long-range field, and it sets where the ions near the interface end up, and so the interface's dipole. Melting eight pairs again in r²SCAN moved their mean barriers by up to 0.7 eV, and the standard errors leave that out.", "A stack has a gap if r²SCAN gives it over 0.3 eV at its one k-point. The others are averaged in, and the mean is unsound if they are the majority.", "By our own rule, a cell is partly crystallised if its cations' strongest Bragg peak is over half a perfect crystal's. Glassy ones have 0.15 to 0.4 of it, and some lie between.", "The hybrid's gaps of these glasses can miss those of real films by about 2 eV either way. Silica's is 9.9 eV against a measured 8.9 (Afanas'ev and Stesmans, 2000)."], "why_null": "On silicon, melts by this potential put the conduction edges of Al₂O₃, AlN and ZrO₂ 0.9 to 1.7 eV below those from internal photoemission, so such melts' barriers are left null where the cations are mostly Al or mostly Zr.", "against_photoemission": "This very pair wasn't compared. In the check's AlN on Si, the insulator's conduction edge over the channel's valence edge is 1.70 eV below one group's measured value, and the barrier for holes is 0.53 eV below what follows from that group's gap of the insulator. Nitrogen moves the valence edge, and this design may miss by another amount.", "this_stack": {"electron_barrier_ev": null, "hole_barrier_ev": null, "r2scan_gap_at_one_k_point_ev": 0.335}, "mean_of_all_stacks": {"electron_barrier_ev": null, "hole_barrier_ev": null, "percent_with_a_gap": 70.0}, "partly_crystallised": false, "strongest_bragg_peak_of_the_cations": 0.146, "mean_atom_of_the_channel_faces": {"bonds_to_insulator_anions": 1.875, "bonds_to_insulator_cations": 0.188, "bonds_along_the_face": 0.0, "share_with_under_four_bonds": 0.062}, "largest_force_left_ev_angstrom": 0.132, "quench_ps": 13.8, "structure_from_learned_potential": {"lattice_angstrom": [[10.88, 0.0, 0.0], [0.0, 10.88, 0.0], [0.0, 0.0, 32.204]], "sites_fractional": [["Si", 0.9625, 0.9653, 0.4296], ["Si", 0.2497, 0.2603, 0.4143], ["Si", 0.978, 0.4908, 0.4248], ["Si", 0.2919, 0.7715, 0.4293], ["Si", 0.4671, 0.0039, 0.4295], ["Si", 0.7809, 0.2646, 0.423], ["Si", 0.4677, 0.4506, 0.4155], ["Si", 0.7434, 0.7692, 0.4194], ["Si", 0.1165, 0.3869, 0.3781], ["Si", 0.3606, 0.1134, 0.3771], ["Si", 0.1289, 0.8702, 0.3881], ["Si", 0.3747, 0.6222, 0.3807], ["Si", 0.6284, 0.359, 0.3791], ["Si", 0.8821, 0.1189, 0.3818], ["Si", 0.6144, 0.8978, 0.3814], ["Si", 0.8645, 0.6254, 0.381], ["Si", 0.0012, 0.2482, 0.3383], ["Si", 0.2372, 0.9897, 0.3375], ["Si", 0.0012, 0.7486, 0.3411], ["Si", 0.249, 0.5032, 0.337], ["Si", 0.4957, 0.24, 0.3379], ["Si", 0.7511, 0.0042, 0.338], ["Si", 0.5026, 0.753, 0.3396], ["Si", 0.746, 0.4968, 0.3381], ["Si", 0.125, 0.125, 0.2956], ["Si", 0.375, 0.375, 0.2956], ["Si", 0.125, 0.625, 0.2956], ["Si", 0.375, 0.875, 0.2956], ["Si", 0.625, 0.125, 0.2956], ["Si", 0.875, 0.375, 0.2956], ["Si", 0.625, 0.625, 0.2956], ["Si", 0.875, 0.875, 0.2956], ["Si", 0.0, 0.0, 0.2534], ["Si", 0.25, 0.25, 0.2534], ["Si", 0.0, 0.5, 0.2534], ["Si", 0.25, 0.75, 0.2534], ["Si", 0.5, 0.0, 0.2534], ["Si", 0.75, 0.25, 0.2534], ["Si", 0.5, 0.5, 0.2534], ["Si", 0.75, 0.75, 0.2534], ["Si", 0.125, 0.375, 0.2111], ["Si", 0.375, 0.125, 0.2111], ["Si", 0.125, 0.875, 0.2111], ["Si", 0.375, 0.625, 0.2111], ["Si", 0.625, 0.375, 0.2111], ["Si", 0.875, 0.125, 0.2111], ["Si", 0.625, 0.875, 0.2111], ["Si", 0.875, 0.625, 0.2111], ["Si", 0.0, 0.25, 0.1689], ["Si", 0.25, 0.0, 0.1689], ["Si", 0.0, 0.75, 0.1689], ["Si", 0.25, 0.5, 0.1689], ["Si", 0.5, 0.25, 0.1689], ["Si", 0.75, 0.0, 0.1689], ["Si", 0.5, 0.75, 0.1689], ["Si", 0.75, 0.5, 0.1689], ["Si", 0.125, 0.125, 0.1267], ["Si", 0.375, 0.375, 0.1267], ["Si", 0.125, 0.625, 0.1267], ["Si", 0.375, 0.875, 0.1267], ["Si", 0.625, 0.125, 0.1267], ["Si", 0.875, 0.375, 0.1267], ["Si", 0.625, 0.625, 0.1267], ["Si", 0.875, 0.875, 0.1267], ["Si", 0.0062, 0.9987, 0.0811], ["Si", 0.2511, 0.2442, 0.0828], ["Si", 0.997, 0.5008, 0.0834], ["Si", 0.2428, 0.76, 0.0868], ["Si", 0.5005, 0.9963, 0.0841], ["Si", 0.7486, 0.2557, 0.0827], ["Si", 0.4995, 0.4999, 0.085], ["Si", 0.7518, 0.7515, 0.0852], ["Si", 0.1434, 0.3938, 0.0423], ["Si", 0.3654, 0.1028, 0.04], ["Si", 0.1395, 0.8755, 0.0361], ["Si", 0.373, 0.6377, 0.0499], ["Si", 0.6145, 0.3762, 0.039], ["Si", 0.8795, 0.132, 0.0406], ["Si", 0.6356, 0.8793, 0.0423], ["Si", 0.8655, 0.6255, 0.0408], ["Si", 0.0368, 0.2462, 0.0081], ["Si", 0.308, 0.9463, 0.9831], ["Si", 0.0172, 0.729, 0.002], ["Si", 0.2486, 0.5502, 0.9991], ["Si", 0.491, 0.2273, 0.0018], ["Si", 0.7227, 0.0402, 0.9986], ["Si", 0.5023, 0.7471, 0.0062], ["Si", 0.7087, 0.5309, 0.9964], ["N", 0.6982, 0.7875, 0.9178], ["N", 0.4331, 0.5922, 0.8172], ["Al", 0.8774, 0.0827, 0.6661], ["B", 0.3424, 0.5107, 0.8323], ["N", 0.5411, 0.4418, 0.9297], ["N", 0.1652, 0.3795, 0.7457], ["Al", 0.6179, 0.1727, 0.4982], ["O", 0.1642, 0.1918, 0.451], ["Al", 0.6074, 0.6009, 0.6349], ["N", 0.253, 0.8458, 0.7649], ["N", 0.9947, 0.4519, 0.6396], ["B", 0.928, 0.9665, 0.5859], ["Al", 0.0214, 0.8006, 0.6282], ["N", 0.6635, 0.3388, 0.7069], ["O", 0.4033, 0.1474, 0.848], ["Al", 0.836, 0.8684, 0.9363], ["Al", 0.8069, 0.2025, 0.5755], ["O", 0.9001, 0.8798, 0.8847], ["B", 0.4566, 0.6192, 0.7744], ["N", 0.9122, 0.7773, 0.8236], ["N", 0.4756, 0.5102, 0.6097], ["N", 0.2852, 0.4067, 0.8099], ["B", 0.8971, 0.2276, 0.8979], ["N", 0.4797, 0.7, 0.8994], ["B", 0.7411, 0.4989, 0.7738], ["Al", 0.1482, 0.0381, 0.6774], ["Al", 0.6624, 0.2134, 0.6696], ["Al", 0.3479, 0.4034, 0.7536], ["Al", 0.2171, 0.9493, 0.8053], ["Al", 0.6405, 0.6286, 0.9192], ["N", 0.2324, 0.6974, 0.4696], ["Al", 0.8549, 0.3266, 0.4941], ["Al", 0.2304, 0.2535, 0.6158], ["O", 0.9525, 0.9922, 0.6278], ["N", 0.3515, 0.8051, 0.6901], ["N", 0.4977, 0.1657, 0.669], ["B", 0.9443, 0.4458, 0.8951], ["Al", 0.15, 0.4329, 0.8728], ["B", 0.6994, 0.4614, 0.6991], ["O", 0.4899, 0.9978, 0.7381], ["B", 0.8326, 0.0723, 0.8417], ["Al", 0.5382, 0.6874, 0.8472], ["Al", 0.6697, 0.1051, 0.9105], ["N", 0.1142, 0.2129, 0.9642], ["N", 0.6285, 0.7064, 0.5864], ["O", 0.8679, 0.5929, 0.5906], ["Al", 0.7717, 0.7754, 0.8626], ["N", 0.9796, 0.3273, 0.9114], ["N", 0.7109, 0.8552, 0.7551], ["N", 0.6174, 0.8408, 0.8303], ["N", 0.9211, 0.7253, 0.6666], ["O", 0.613, 0.1433, 0.9897], ["N", 0.4321, 0.8499, 0.9718], ["N", 0.5268, 0.7354, 0.7647], ["B", 0.1367, 0.624, 0.4692], ["Al", 0.1276, 0.205, 0.7385], ["N", 0.0951, 0.1546, 0.5215], ["Al", 0.9288, 0.447, 0.5851], ["O", 0.8571, 0.8594, 0.4345], ["Al", 0.4153, 0.1391, 0.7171], ["B", 0.8226, 0.1503, 0.7792], ["Al", 0.3296, 0.6411, 0.9114], ["O", 0.495, 0.6062, 0.5121], ["N", 0.0716, 0.2422, 0.5983], ["O", 0.9767, 0.0054, 0.4788], ["O", 0.5201, 0.3172, 0.4993], ["N", 0.4141, 0.2564, 0.9557], ["N", 0.3139, 0.2236, 0.5047], ["N", 0.5719, 0.7181, 0.6745], ["N", 0.5169, 0.9952, 0.5975], ["B", 0.2652, 0.7201, 0.5976], ["Al", 0.9762, 0.2818, 0.6467], ["N", 0.0916, 0.9323, 0.8477], ["N", 0.8785, 0.3808, 0.4411], ["B", 0.9825, 0.7916, 0.699], ["Al", 0.0376, 0.0938, 0.8261], ["Al", 0.6565, 0.0125, 0.7364], ["Al", 0.5171, 0.8437, 0.5748], ["B", 0.4176, 0.0322, 0.8628], ["B", 0.1397, 0.5152, 0.7355], ["N", 0.7246, 0.509, 0.6577], ["B", 0.0468, 0.1683, 0.5642], ["O", 0.5544, 0.8629, 0.5232], ["Al", 0.9666, 0.6569, 0.7849], ["N", 0.9378, 0.0754, 0.5571], ["N", 0.571, 0.6156, 0.9787], ["N", 0.0222, 0.1619, 0.6902], ["O", 0.7591, 0.5051, 0.9475], ["N", 0.2623, 0.0091, 0.9359], ["Al", 0.7933, 0.7298, 0.5786], ["N", 0.16, 0.5964, 0.7037], ["N", 0.8875, 0.0379, 0.7991], ["B", 0.6213, 0.9583, 0.8547], ["O", 0.067, 0.383, 0.8248], ["Al", 0.3264, 0.2216, 0.8071], ["N", 0.4165, 0.858, 0.4457], ["Al", 0.1474, 0.5392, 0.649], ["N", 0.3482, 0.5411, 0.958], ["O", 0.2867, 0.5289, 0.8711], ["N", 0.6986, 0.1432, 0.7685], ["N", 0.9617, 0.7777, 0.9557], ["N", 0.2649, 0.4126, 0.6361], ["N", 0.7205, 0.5521, 0.7342], ["N", 0.3743, 0.7467, 0.5807], ["Al", 0.1962, 0.7716, 0.715], ["B", 0.6191, 0.8156, 0.7857], ["B", 0.9778, 0.8605, 0.8514], ["N", 0.7567, 0.2082, 0.4719], ["O", 0.9, 0.2534, 0.7802], ["N", 0.3754, 0.3307, 0.4376], ["B", 0.423, 0.2449, 0.4728], ["O", 0.2496, 0.0927, 0.6367], ["N", 0.9158, 0.8399, 0.5782], ["B", 0.7848, 0.5348, 0.8445], ["B", 0.4569, 0.7575, 0.679], ["B", 0.4802, 0.5268, 0.9579], ["Al", 0.7051, 0.3766, 0.9123], ["Al", 0.5212, 0.4729, 0.4846], ["O", 0.326, 0.9453, 0.8513], ["N", 0.6943, 0.6146, 0.8602], ["Al", 0.4836, 0.6213, 0.5672], ["O", 0.2509, 0.115, 0.7151], ["N", 0.8273, 0.43, 0.8699], ["N", 0.7178, 0.0431, 0.8583], ["B", 0.1507, 0.424, 0.7925], ["Al", 0.2107, 0.9097, 0.8922], ["O", 0.2037, 0.7494, 0.9068], ["O", 0.1973, 0.2942, 0.9022], ["B", 0.997, 0.068, 0.5139], ["O", 0.7343, 0.0554, 0.6897], ["O", 0.6572, 0.714, 0.4562], ["N", 0.1573, 0.6864, 0.6146], ["N", 0.6621, 0.1397, 0.5529], ["Al", 0.5317, 0.8483, 0.9224], ["N", 0.4917, 0.1215, 0.464], ["N", 0.3692, 0.2182, 0.5846], ["B", 0.5911, 0.0655, 0.575], ["N", 0.1761, 0.1319, 0.7951], ["O", 0.4179, 0.5446, 0.7433], ["N", 0.1224, 0.6241, 0.9821], ["Al", 0.5253, 0.7688, 0.4828], ["N", 0.8148, 0.2145, 0.6335], ["Al", 0.4158, 0.101, 0.6262], ["N", 0.0422, 0.5486, 0.4676], ["Al", 0.271, 0.1788, 0.9415], ["Al", 0.6591, 0.7057, 0.7233], ["N", 0.9696, 0.7766, 0.7436], ["N", 0.4323, 0.2574, 0.7601], ["O", 0.5814, 0.2511, 0.9028], ["N", 0.5245, 0.9874, 0.887], ["Al", 0.8733, 0.8765, 0.7763], ["N", 0.9212, 0.1553, 0.8623], ["N", 0.8467, 0.5351, 0.8018], ["B", 0.3749, 0.4563, 0.6241], ["B", 0.4994, 0.3161, 0.9277], ["Al", 0.6136, 0.2871, 0.7582], ["N", 0.089, 0.873, 0.682], ["O", 0.7875, 0.2307, 0.9188], ["B", 0.092, 0.2819, 0.928], ["Al", 0.8735, 0.5738, 0.6512], ["N", 0.758, 0.0084, 0.9499], ["N", 0.8609, 0.3446, 0.5485], ["O", 0.679, 0.4012, 0.7913], ["B", 0.345, 0.2194, 0.5454], ["N", 0.0338, 0.541, 0.894], ["Al", 0.4044, 0.8576, 0.743], ["Al", 0.0671, 0.6695, 0.9289], ["O", 0.1064, 0.5542, 0.7783], ["B", 0.1907, 0.1912, 0.4926], ["Al", 0.8981, 0.371, 0.817]]}, "structure_after_r2scan": {"lattice_angstrom": [[10.88, 0.0, 0.0], [0.0, 10.88, 0.0], [0.0, 0.0, 32.204]], "sites_fractional": [["Si", 0.9646, 0.9661, 0.43], ["Si", 0.2551, 0.2605, 0.4153], ["Si", 0.9824, 0.4913, 0.4261], ["Si", 0.2946, 0.7681, 0.4302], ["Si", 0.4676, 0.0035, 0.4311], ["Si", 0.7834, 0.2665, 0.4236], ["Si", 0.4718, 0.452, 0.4161], ["Si", 0.7459, 0.7702, 0.4206], ["Si", 0.1196, 0.3858, 0.3781], ["Si", 0.3669, 0.1127, 0.3765], ["Si", 0.1301, 0.8694, 0.3889], ["Si", 0.3772, 0.6213, 0.381], ["Si", 0.6316, 0.3605, 0.3792], ["Si", 0.8832, 0.1194, 0.3822], ["Si", 0.6146, 0.8959, 0.3807], ["Si", 0.8676, 0.6261, 0.381], ["Si", 0.0019, 0.2482, 0.3386], ["Si", 0.2385, 0.9902, 0.3384], ["Si", 0.0022, 0.7501, 0.3413], ["Si", 0.2505, 0.5046, 0.3374], ["Si", 0.4987, 0.2428, 0.338], ["Si", 0.7512, 0.0042, 0.3385], ["Si", 0.5026, 0.7519, 0.3395], ["Si", 0.7478, 0.4982, 0.3384], ["Si", 0.125, 0.125, 0.2956], ["Si", 0.375, 0.375, 0.2956], ["Si", 0.125, 0.625, 0.2956], ["Si", 0.375, 0.875, 0.2956], ["Si", 0.625, 0.125, 0.2956], ["Si", 0.875, 0.375, 0.2956], ["Si", 0.625, 0.625, 0.2956], ["Si", 0.875, 0.875, 0.2956], ["Si", 0.0, 0.0, 0.2534], ["Si", 0.25, 0.25, 0.2534], ["Si", 0.0, 0.5, 0.2534], ["Si", 0.25, 0.75, 0.2534], ["Si", 0.5, 0.0, 0.2534], ["Si", 0.75, 0.25, 0.2534], ["Si", 0.5, 0.5, 0.2534], ["Si", 0.75, 0.75, 0.2534], ["Si", 0.125, 0.375, 0.2111], ["Si", 0.375, 0.125, 0.2111], ["Si", 0.125, 0.875, 0.2111], ["Si", 0.375, 0.625, 0.2111], ["Si", 0.625, 0.375, 0.2111], ["Si", 0.875, 0.125, 0.2111], ["Si", 0.625, 0.875, 0.2111], ["Si", 0.875, 0.625, 0.2111], ["Si", 0.0, 0.25, 0.1689], ["Si", 0.25, 0.0, 0.1689], ["Si", 0.0, 0.75, 0.1689], ["Si", 0.25, 0.5, 0.1689], ["Si", 0.5, 0.25, 0.1689], ["Si", 0.75, 0.0, 0.1689], ["Si", 0.5, 0.75, 0.1689], ["Si", 0.75, 0.5, 0.1689], ["Si", 0.125, 0.125, 0.1267], ["Si", 0.375, 0.375, 0.1267], ["Si", 0.125, 0.625, 0.1267], ["Si", 0.375, 0.875, 0.1267], ["Si", 0.625, 0.125, 0.1267], ["Si", 0.875, 0.375, 0.1267], ["Si", 0.625, 0.625, 0.1267], ["Si", 0.875, 0.875, 0.1267], ["Si", 0.0081, 0.9988, 0.0811], ["Si", 0.251, 0.2435, 0.083], ["Si", 0.9964, 0.501, 0.0838], ["Si", 0.2425, 0.7595, 0.087], ["Si", 0.5002, 0.996, 0.0841], ["Si", 0.7488, 0.2552, 0.0832], ["Si", 0.4997, 0.5, 0.0853], ["Si", 0.7518, 0.7512, 0.0854], ["Si", 0.1439, 0.3946, 0.0427], ["Si", 0.3638, 0.1021, 0.0397], ["Si", 0.1392, 0.874, 0.0358], ["Si", 0.3726, 0.6369, 0.0503], ["Si", 0.6141, 0.3751, 0.0395], ["Si", 0.8767, 0.1296, 0.0406], ["Si", 0.6351, 0.8782, 0.0424], ["Si", 0.8643, 0.6242, 0.041], ["Si", 0.038, 0.2432, 0.0101], ["Si", 0.3068, 0.9452, 0.9837], ["Si", 0.0157, 0.7279, 0.0028], ["Si", 0.2485, 0.5504, 0.9996], ["Si", 0.4927, 0.2266, 0.0028], ["Si", 0.7217, 0.0374, 0.9984], ["Si", 0.5017, 0.7462, 0.0069], ["Si", 0.7072, 0.5284, 0.9972], ["N", 0.6977, 0.782, 0.918], ["N", 0.4348, 0.5889, 0.8176], ["Al", 0.8897, 0.0774, 0.6656], ["B", 0.3445, 0.5063, 0.8321], ["N", 0.5391, 0.4436, 0.929], ["N", 0.169, 0.3767, 0.7458], ["Al", 0.6219, 0.1727, 0.4987], ["O", 0.1716, 0.1907, 0.4513], ["Al", 0.6118, 0.6001, 0.6346], ["N", 0.2584, 0.8389, 0.7663], ["N", 0.9975, 0.4521, 0.6392], ["B", 0.9333, 0.9659, 0.5846], ["Al", 0.0229, 0.8064, 0.6288], ["N", 0.6735, 0.3354, 0.7067], ["O", 0.4053, 0.1436, 0.8481], ["Al", 0.8343, 0.8649, 0.9363], ["Al", 0.8129, 0.2004, 0.5756], ["O", 0.8986, 0.8776, 0.8846], ["B", 0.4594, 0.6144, 0.7746], ["N", 0.9132, 0.7723, 0.8239], ["N", 0.479, 0.51, 0.61], ["N", 0.2898, 0.4026, 0.8094], ["B", 0.8975, 0.2228, 0.8989], ["N", 0.4789, 0.6973, 0.8996], ["B", 0.7427, 0.4953, 0.7734], ["Al", 0.1571, 0.0348, 0.677], ["Al", 0.6743, 0.2081, 0.6701], ["Al", 0.3518, 0.3988, 0.753], ["Al", 0.219, 0.9445, 0.8058], ["Al", 0.6393, 0.623, 0.9191], ["N", 0.2421, 0.6919, 0.4715], ["Al", 0.8585, 0.3279, 0.4944], ["Al", 0.2377, 0.2523, 0.6163], ["O", 0.9677, 0.9865, 0.6269], ["N", 0.3555, 0.8005, 0.6909], ["N", 0.51, 0.1581, 0.6706], ["B", 0.9448, 0.4408, 0.8963], ["Al", 0.1508, 0.429, 0.8739], ["B", 0.7056, 0.4586, 0.6985], ["O", 0.4952, 0.9911, 0.7389], ["B", 0.8348, 0.0692, 0.8424], ["Al", 0.5383, 0.6852, 0.8475], ["Al", 0.6686, 0.1026, 0.9103], ["N", 0.116, 0.2126, 0.9661], ["N", 0.629, 0.7054, 0.5861], ["O", 0.8692, 0.5953, 0.5904], ["Al", 0.7716, 0.7712, 0.8628], ["N", 0.9801, 0.322, 0.9126], ["N", 0.7142, 0.8512, 0.7555], ["N", 0.6198, 0.8376, 0.8307], ["N", 0.924, 0.7268, 0.6668], ["O", 0.614, 0.1424, 0.9908], ["N", 0.4319, 0.8491, 0.9726], ["N", 0.5309, 0.7305, 0.7651], ["B", 0.1443, 0.6206, 0.4706], ["Al", 0.1346, 0.2002, 0.7379], ["N", 0.1, 0.1573, 0.5215], ["Al", 0.9287, 0.4495, 0.5853], ["O", 0.8577, 0.8616, 0.4354], ["Al", 0.422, 0.1323, 0.7176], ["B", 0.823, 0.148, 0.7795], ["Al", 0.3283, 0.6381, 0.9105], ["O", 0.498, 0.6063, 0.5127], ["N", 0.0803, 0.2394, 0.5988], ["O", 0.9817, 0.0065, 0.4788], ["O", 0.524, 0.3171, 0.5001], ["N", 0.417, 0.2567, 0.9566], ["N", 0.3184, 0.2264, 0.5058], ["N", 0.5766, 0.7167, 0.6745], ["N", 0.5247, 0.994, 0.5982], ["B", 0.2654, 0.7223, 0.5975], ["Al", 0.9836, 0.2802, 0.6464], ["N", 0.0916, 0.9285, 0.848], ["N", 0.8813, 0.3822, 0.441], ["B", 0.9862, 0.79, 0.6996], ["Al", 0.0392, 0.0914, 0.8261], ["Al", 0.6619, 0.0078, 0.7355], ["Al", 0.5191, 0.8434, 0.5749], ["B", 0.418, 0.0288, 0.8636], ["B", 0.1422, 0.5129, 0.7357], ["N", 0.7293, 0.5068, 0.657], ["B", 0.0537, 0.1685, 0.5645], ["O", 0.5538, 0.8652, 0.5232], ["Al", 0.9677, 0.6526, 0.7847], ["N", 0.9432, 0.0765, 0.5569], ["N", 0.5702, 0.6133, 0.9802], ["N", 0.0315, 0.1596, 0.6898], ["O", 0.7581, 0.5, 0.9486], ["N", 0.2611, 0.0081, 0.9365], ["Al", 0.7934, 0.7309, 0.5777], ["N", 0.1618, 0.5947, 0.7041], ["N", 0.8892, 0.0354, 0.7996], ["B", 0.6229, 0.9565, 0.8546], ["O", 0.0714, 0.38, 0.8255], ["Al", 0.3306, 0.2174, 0.8068], ["N", 0.4177, 0.858, 0.4463], ["Al", 0.1497, 0.5405, 0.6489], ["N", 0.3474, 0.5418, 0.9584], ["O", 0.286, 0.5251, 0.8707], ["N", 0.7002, 0.1394, 0.7679], ["N", 0.9609, 0.7762, 0.9563], ["N", 0.2685, 0.4126, 0.637], ["N", 0.7258, 0.5503, 0.7337], ["N", 0.3752, 0.7478, 0.5807], ["Al", 0.2002, 0.7683, 0.7158], ["B", 0.6223, 0.813, 0.7858], ["B", 0.9776, 0.8572, 0.8516], ["N", 0.7597, 0.2096, 0.4721], ["O", 0.8983, 0.2521, 0.7818], ["N", 0.3806, 0.3297, 0.4378], ["B", 0.4271, 0.2458, 0.4742], ["O", 0.2602, 0.0919, 0.6371], ["N", 0.9134, 0.8416, 0.5773], ["B", 0.7848, 0.53, 0.8445], ["B", 0.4609, 0.7549, 0.6787], ["B", 0.479, 0.5264, 0.9583], ["Al", 0.7059, 0.3735, 0.9125], ["Al", 0.5195, 0.4727, 0.4853], ["O", 0.3259, 0.9423, 0.8524], ["N", 0.6945, 0.6101, 0.8602], ["Al", 0.484, 0.6217, 0.5677], ["O", 0.2582, 0.1084, 0.7157], ["N", 0.8287, 0.4262, 0.8703], ["N", 0.7181, 0.0422, 0.8581], ["B", 0.1555, 0.4201, 0.7927], ["Al", 0.2095, 0.9071, 0.8928], ["O", 0.2026, 0.7463, 0.9074], ["O", 0.1987, 0.291, 0.9036], ["B", 0.0016, 0.0714, 0.5136], ["O", 0.7489, 0.0483, 0.6904], ["O", 0.6597, 0.7168, 0.4573], ["N", 0.1579, 0.6894, 0.615], ["N", 0.6678, 0.139, 0.5531], ["Al", 0.5322, 0.8448, 0.9227], ["N", 0.4942, 0.1209, 0.465], ["N", 0.3794, 0.221, 0.5855], ["B", 0.5978, 0.063, 0.5748], ["N", 0.1788, 0.1277, 0.795], ["O", 0.4213, 0.54, 0.7433], ["N", 0.1206, 0.6228, 0.9833], ["Al", 0.5257, 0.7674, 0.4838], ["N", 0.8235, 0.2086, 0.6335], ["Al", 0.4258, 0.1015, 0.6269], ["N", 0.0465, 0.5483, 0.4689], ["Al", 0.2737, 0.1775, 0.9429], ["Al", 0.6618, 0.7028, 0.7234], ["N", 0.9732, 0.7737, 0.7441], ["N", 0.4366, 0.2529, 0.7599], ["O", 0.5819, 0.2508, 0.9031], ["N", 0.5257, 0.9846, 0.8873], ["Al", 0.8759, 0.8729, 0.7765], ["N", 0.9238, 0.1492, 0.8638], ["N", 0.8477, 0.5307, 0.8021], ["B", 0.3781, 0.4558, 0.6244], ["B", 0.4999, 0.3172, 0.9277], ["Al", 0.6173, 0.2848, 0.7573], ["N", 0.094, 0.8719, 0.6834], ["O", 0.7874, 0.2271, 0.9194], ["B", 0.093, 0.2779, 0.9293], ["Al", 0.877, 0.5758, 0.6508], ["N", 0.7559, 0.0053, 0.9498], ["N", 0.8654, 0.3438, 0.5489], ["O", 0.675, 0.4016, 0.7906], ["B", 0.3522, 0.2228, 0.5465], ["N", 0.0342, 0.5364, 0.8956], ["Al", 0.4086, 0.852, 0.7436], ["Al", 0.0659, 0.667, 0.9297], ["O", 0.1086, 0.5504, 0.7786], ["B", 0.1964, 0.1924, 0.4933], ["Al", 0.9041, 0.3694, 0.8178]]}, "definitions": "The barrier for holes is the channel's valence edge less the insulator's, and that for electrons is the insulator's conduction edge less the channel's. By our own rule, the glass's valence edge passes over one filled level for every 20 anions, which in oxides usually puts it 0.2 to 0.7 eV under the highest, and with nitrogen can put it further. Its conduction edge passes over up to as many empty levels that are spread over fewer than ten atoms.", "run_times": ["r²SCAN and HSE06 on the channel's crystal in our DFT code (8 atoms): 26 s on 16 vCPUs (Intel Xeon).", "melt, quench and vibrations of the glass with PET-MAD, 6 runs (137 atoms): 3,500 to 3,659 s each on 4 vCPUs (AMD EPYC).", "r²SCAN relaxation of the glass in our DFT code, 6 runs (137 atoms): 143 to 413 s each on 16 vCPUs (AMD EPYC, Intel Xeon).", "levels of the glass in our DFT code, once with HSE06 and twice with dielectric-dependent PBE0, 6 runs (137 atoms): 150 to 351 s each on 16 vCPUs (AMD EPYC, Intel Xeon).", "melt and quench of the insulator on the channel with PET-MAD, 10 runs (258 atoms): 602 to 1,133 s each on 16 vCPUs (AMD EPYC, Intel Xeon).", "r²SCAN relaxation of the stack in our DFT code, 10 runs (258 atoms): 82 to 277 s each on 16 vCPUs (AMD EPYC, Intel Xeon)."]}